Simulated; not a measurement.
{"formula": "C12H14CoN4O6", "space_group": "P-1", "property": "orbital make-up of the electronic states", "method": {"name": "r²SCAN+rVV10, with Löwdin's projections of the states", "program": "our DFT code", "known_error": "In our tests on 61 crystals, our DFT code and VASP agreed within 0.05 eV on a centre and 1 point on a share nine times in ten, but another choice of orbitals often changes a share by 10 to 60% of itself, and typically moves a centre by 0.1 eV, or by 0.3 for an early metal's d and 0.7 for a metal's p."}, "notes": ["Our DFT code projects the states on free atoms' orbitals, made orthogonal by Löwdin's method, and our own script averages over energy, so counts and shares are approximate.", "A shell's centre is the mean energy of the middle 80% of its filled states, over all its element's atoms, and its marks are the means around their 10% and 90% points. Its count includes its share of the bonds, so a formally empty shell has one too.", "What a shell has below the lowest energy that is counted, as in the 2s bands of N, O and F, is left out, so its count can be short.", "Energies are from the valence-band top, and states are counted down to −12 eV. A shell may have gaps between its marks, so its centre is a mean and needn't be a level. Weight in a distant band can pull a mark far out, and the centre too.", "The shares of the highest filled and the lowest empty state are means over any states that are degenerate with them. Those within 0.3 eV can differ, since a flatter band nearby can outweigh that state.", "The rest of the states lies in shells that aren't named, such as most elements' outer s, or in no orbital, as between the atoms. Most metals' empty p shells aren't projected on, so their neighbours' counts and shares take in part of that weight.", "The remaining notes are on the crystal's structure and ground state.", "Without a U, the gap in r²SCAN+rVV10 of a compound with moments on an open d shell can be several times too narrow.", "r²SCAN+rVV10 can choose the wrong magnetic order, or give one to a crystal that really has none."], "caution": "The crystal's structure or ground state is in some doubt; see the notes after the results.", "values": {"filled_shells": {"Co 3d": {"electrons_per_atom": 7.2, "centre_eV": -1.84, "lower_mark_eV": -5.0, "upper_mark_eV": -0.1}, "C 2p": {"electrons_per_atom": 2.4, "centre_eV": -6.08, "lower_mark_eV": -9.5, "upper_mark_eV": -2.3}, "O 2p": {"electrons_per_atom": 4.8, "centre_eV": -4.63, "lower_mark_eV": -8.7, "upper_mark_eV": -2.0}, "N 2p": {"electrons_per_atom": 3.3, "centre_eV": -5.01, "lower_mark_eV": -9.3, "upper_mark_eV": -1.8}, "H 1s": {"electrons_per_atom": 0.6, "centre_eV": -6.59, "lower_mark_eV": -9.7, "upper_mark_eV": -4.1}}, "shares_within_0.3_eV_of_the_valence_band_top_percent": {"Co 3d": 75, "O 2p": 9, "N 2p": 8, "C 2p": 4, "H 1s": 1, "the rest": 4}, "shares_within_0.3_eV_of_the_conduction_band_bottom_percent": {"Co 3d": 42, "N 2p": 25, "C 2p": 23, "O 2p": 6, "H 1s": 2, "the rest": 3}, "shares_of_the_highest_filled_state_percent": {"Co 3d": 86, "O 2p": 7, "C 2p": 4, "N 2p": 2, "the rest": 1}, "shares_of_the_lowest_empty_state_percent": {"N 2p": 43, "C 2p": 40, "O 2p": 9, "H 1s": 4, "the rest": 4}, "other_spins_edge_below_the_valence_band_top_eV": 0.17, "other_spins_edge_above_the_conduction_band_bottom_eV": 0.01, "top_and_bottom_have_opposite_spins": true}, "structure": {"cell": {"a": 4.995, "b": 6.274, "c": 12.12, "alpha": 104.42, "beta": 90.32, "gamma": 112.39}, "sites": [["Co", "1a", 0, 0, 0], ["C", "2i", 0.007, 0.1114, 0.7834], ["C", "2i", 0.0474, 0.1109, 0.6702], ["C", "2i", 0.1484, 0.7519, 0.1442], ["C", "2i", 0.2216, 0.8437, 0.7691], ["C", "2i", 0.2596, 0.8428, 0.6548], ["C", "2i", 0.3939, 0.6882, 0.5837], ["O", "2i", 0.1708, 0.7733, 0.0422], ["O", "2i", 0.2485, 0.6339, 0.1874], ["O", "2i", 0.3916, 0.2907, 0.0712], ["N", "2i", 0.0973, 0.9775, 0.8326], ["N", "2i", 0.1728, 0.978, 0.6058], ["H", "2i", 0.03, 0.7835, 0.3699], ["H", "2i", 0.2971, 0.7384, 0.8098], ["H", "2i", 0.2246, 0.5258, 0.5285], ["H", "2i", 0.3659, 0.4415, 0.1072], ["H", "2i", 0.5354, 0.7824, 0.5279], ["H", "2i", 0.4838, 0.3683, 0.3629], ["H", "2i", 0.5587, 0.3134, 0.0267]], "relaxed_in": "r²SCAN+rVV10", "starting_structure": "a measured one from the Crystallography Open Database"}, "ground_state": {"method": "r²SCAN+rVV10", "program": "our DFT code", "energy_above_hull_meV_per_atom": 177, "magnetic_order": "ferromagnetic", "kind_of_order_is_decided_in_this_method": false}, "notes_on_the_results": {"notes": ["The remaining notes are on the crystal's structure and ground state.", "Its volume ends 8% smaller than in the measured structure from which it began. The calculation leaves out thermal and zero-point expansion.", "The magnetic order is undecided, since the lowest states are too close to rank with confidence.", "With one of its ions in another spin state, the crystal lies about as low, and the real one may be in that state."]}, "run_times": {"this_property": ["Our DFT code, r²SCAN+rVV10 single point with density of states (37 atoms, 90 k-points, 600-point k-mesh for the density of states, spin-polarised): 3.1 min on 16 vCPUs (AMD EPYC)."]}}